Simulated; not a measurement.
{"formula": "KTa2Cl11", "space_group": "P-1", "property": "relaxed structure and formation energy", "method": {"name": "r²SCAN+rVV10", "program": "dft", "known_error": "On layered crystals in our tests, it missed measured formation enthalpies by 0.08 eV per atom and volumes by 1.9% on average. Its competing phases and elements may have used any of our builds. Put on one zero, their energies agreed within 0.13 meV per atom in nine of ten, but about one magnetic run in fifty ended in another state."}, "notes": ["The values with spin–orbit coupling rest on a further run, with no atom moved. All the others leave it out.", "The hull is built from a list of measured and predicted phases of these elements, in the same method. Most of those were relaxed by a learned potential and then loosely by DFT, which in a few left the potential's cell as it was.", "In our tests the cohesive energies of 22 transition metals missed by 0.4 eV per atom on average, and a compound carries its elements' errors in proportion.", "A label such as Ta1 counts that element's sites, in the structure's order.", "The formation energy is relative to bcc K, bcc Ta and Cl₂ molecules.", "Our list of phases has no other structure of this formula, so none was compared.", "The gap of a halide in r²SCAN+rVV10 is typically 25 to 35% too narrow, by our tests."], "caution": "Some of these results are doubtful; see the notes after them.", "values": {"formation_energy_eV_per_atom": -1.772, "energy_above_hull_meV_per_atom": 2, "cohesive_energy_eV_per_atom": 4.06, "band_gap_eV": 2.95, "gap_is_direct": true, "least_direct_gap_eV": 2.95, "density_g_per_cm3": 3.53, "volume_Å3_per_atom": 26.61, "magnetic_order": "none", "formation_energy_with_spin_orbit_eV_per_atom": -1.77, "band_gap_with_spin_orbit_eV": 2.9, "least_direct_gap_with_spin_orbit_eV": 2.9, "dimensions_of_bonding": 2, "is_polar": false, "nearest_neighbours_Å": {"Ta–Cl": 2.26, "K–Cl": 3.16}, "neighbours": {"K": "11 Cl at 3.16 to 3.68 Å [1 more Cl at 4.09 Å]", "Ta1 and Ta2": "6 Cl at 2.26 to 2.57 Å [TaCl₆ octahedron, uneven bonds, angles 79 to 102°]", "Cl1, Cl4, Cl5, Cl9 and Cl11": "1 Ta at 2.26 to 2.31 Å", "Cl2": "1 Ta at 2.36 Å and 2 K at 3.16 and 3.68 Å", "Cl3 and Cl10": "1 Ta at 2.35 to 2.36 Å and 2 K at 3.22 to 3.52 Å", "Cl6": "1 Ta at 2.49 Å and 4 K at 3.28 to 3.57 Å", "Cl7": "2 Ta at 2.54 and 2.57 Å (101° apart)", "Cl8": "1 Ta at 2.34 Å and 1 K at 3.32 Å"}, "shortest_distances_of_other_pairs_Å": {"Ta–Ta": 3.95}, "lowest_mixture_of_other_formulas": [{"formula": "KTaCl6", "space_group": "C2/c", "share_of_atoms": 0.571, "formation_energy_eV_per_atom": -1.865, "structure_is_from": "the Materials Project"}, {"formula": "TaCl5", "space_group": "C2/m", "share_of_atoms": 0.429, "formation_energy_eV_per_atom": -1.654, "structure_is_from": "the Materials Project"}], "energy_above_that_mixture_meV_per_atom": 2}, "structure": {"cell": {"a": 6.706, "b": 6.85, "c": 16.876, "alpha": 79.11, "beta": 78.41, "gamma": 85.52}, "sites": [["K", "2i", 0.2439, 0.2419, 0.0091], ["Ta", "2i", 0.1686, 0.6714, 0.1626], ["Ta", "2i", 0.3271, 0.8277, 0.5909], ["Cl", "2i", 0.0046, 0.8757, 0.6579], ["Cl", "2i", 0.047, 0.0402, 0.8543], ["Cl", "2i", 0.0993, 0.5177, 0.8491], ["Cl", "2i", 0.0914, 0.6387, 0.3017], ["Cl", "2i", 0.2204, 0.709, 0.4875], ["Cl", "2i", 0.2567, 0.7189, 0.0101], ["Cl", "2i", 0.3164, 0.1676, 0.4997], ["Cl", "2i", 0.3825, 0.3852, 0.1664], ["Cl", "2i", 0.4128, 0.5216, 0.6549], ["Cl", "2i", 0.4473, 0.8729, 0.149], ["Cl", "2i", 0.4655, 0.9898, 0.674]], "relaxed_in": "r²SCAN+rVV10", "before_relaxation": {"source": "a guess, made by putting other elements into another crystal's structure, and relaxing or resizing it with learned potentials", "space_group": "P-1", "cell": {"a": 7.021, "b": 7.135, "c": 17.586, "alpha": 79.27, "beta": 79.68, "gamma": 87.95}, "sites": [["K", "2i", 0.2478, 0.2531, 0.0031], ["Ta", "2i", 0.1834, 0.6826, 0.1457], ["Ta", "2i", 0.3367, 0.8272, 0.588], ["Cl", "2i", 0.0341, 0.876, 0.6523], ["Cl", "2i", 0.0353, 0.0613, 0.8819], ["Cl", "2i", 0.0634, 0.5291, 0.8576], ["Cl", "2i", 0.1048, 0.6727, 0.2779], ["Cl", "2i", 0.2235, 0.7144, 0.4896], ["Cl", "2i", 0.2702, 0.7037, 0.0029], ["Cl", "2i", 0.3291, 0.1596, 0.5014], ["Cl", "2i", 0.3991, 0.4281, 0.1587], ["Cl", "2i", 0.4058, 0.5313, 0.65], ["Cl", "2i", 0.4337, 0.9076, 0.1301], ["Cl", "2i", 0.4831, 0.9764, 0.6682]]}}, "notes_on_the_results": {"notes": ["DFT reaches this structure both by itself and after a learned potential has taken the relaxation's first steps. No distortion of lower symmetry was looked for, except any that an order of spins or orbitals brings, so the crystal may be unstable against one.", "The crystal's relaxation moved far from the starting structure.", "Through its 6 Cl, Ta1 shares no corner. Through its 6 Cl, Ta2 shares an edge with 1 Ta. That count leaves out K.", "The strongest bonds, judged by their lengths, form layers and separate Ta₂Cl₁₀ groups, and the shortest contact between those is Cl–Cl at 3.46 Å.", "No moments survive from a start with parallel spins.", "The band gap is direct, at Γ."]}, "run_times": {"relaxation_and_ground_state": ["The learned potential PET-MAD, first guess at the structure, which DFT may not use (28 atoms): 17 s on 4 vCPUs (AMD EPYC).", "r²SCAN+rVV10 single point, 3 runs (28 atoms): from 7 s (9 k-points) to 39 s (16 k-points, spin-polarised) on 16 vCPUs (Intel Xeon), summing to 71 s.", "r²SCAN+rVV10 relaxation, 4 runs (28 atoms): from 15 s (9 k-points, 2 steps) to 37 s (60 k-points, 2 steps) on 16 vCPUs (Intel Xeon), summing to 1.8 min.", "r²SCAN+rVV10 single point with band energies, 2 runs (28 atoms, 16 k-points): 18 s (bands at 8 k-points) and 49 s (bands at 58 k-points) on 16 vCPUs (Intel Xeon).", "r²SCAN+rVV10+SOC single point with band energies (28 atoms, 9 k-points, bands at 12 k-points): 57 s on 16 vCPUs (Intel Xeon).", "Together these used 82 vCPU-minutes."]}}